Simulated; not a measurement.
{"formula": "FeNi5Pd6", "space_group": "P2/m", "property": "orbital make-up of the electronic states", "method": {"name": "r²SCAN, with Löwdin's projections of the states", "program": "our DFT code", "known_error": "In our tests on 61 crystals, our DFT code and VASP agreed within 0.05 eV on a centre and 1 point on a share nine times in ten, but another choice of orbitals often changes a share by 10 to 60% of itself, and typically moves a centre by 0.1 eV, or by 0.3 for an early metal's d and 0.7 for a metal's p."}, "notes": ["Our DFT code projects the states on free atoms' orbitals, made orthogonal by Löwdin's method, and our own script averages over energy, so counts and shares are approximate.", "A shell's centre is the mean energy of the middle 80% of its filled states, over all its element's atoms, and its marks are the means around their 10% and 90% points. Its count includes its share of the bonds, so a formally empty shell has one too.", "Energies are from the Fermi level, and states are counted down to −12 eV. A shell may have gaps between its marks, so its centre is a mean and needn't be a level. Weight in a distant band can pull a mark far out, and the centre too.", "Densities of states are of both spins, and are converged to about 5%, except beside narrow peaks and in dips. Those at the Fermi level are averaged over about 0.1 eV, so beside a steep edge they take in its tail.", "The rest of the states lies in shells that aren't named, such as most elements' outer s, or in no orbital, as between the atoms. Most metals' empty p shells aren't projected on, so their neighbours' counts and shares take in part of that weight.", "The remaining notes are on the crystal's structure and ground state.", "r²SCAN puts the magnetic metals Cr, Fe and Co too low in energy beside many of their compounds, so one that has been made can seem unstable, most of all where that element is among its competing phases.", "r²SCAN can give a metal moments that are too large, or that the real one lacks, and can choose the wrong order."], "caution": "The crystal's structure or ground state is in some doubt; see the notes after the results.", "values": {"filled_shells": {"Fe 3d": {"electrons_per_atom": 6.4, "centre_eV": -3.88, "lower_mark_eV": -5.6, "upper_mark_eV": -1.2}, "Ni 3d": {"electrons_per_atom": 8.7, "centre_eV": -1.95, "lower_mark_eV": -4.0, "upper_mark_eV": -0.6}, "Pd 4d": {"electrons_per_atom": 9.3, "centre_eV": -3.32, "lower_mark_eV": -5.3, "upper_mark_eV": -1.1}}, "states_at_the_fermi_level_per_eV_per_atom": 0.97, "mean_states_per_eV_per_atom_in_ranges_from_the_fermi_level": {"−1.5 to 0 eV": 1.63, "−0.3 to 0 eV": 0.96, "0 to 0.3 eV": 0.9, "0 to 1.5 eV": 0.69}, "shares_at_the_fermi_level_percent": {"Ni 3d": 57, "Pd 4d": 27, "Fe 3d": 4, "the rest": 12}, "states_at_the_fermi_level_per_eV_per_atom_of_its_element": {"Fe 3d": 0.5, "Ni 3d": 1.32, "Pd 4d": 0.52}}, "structure": {"cell": {"a": 4.484, "b": 5.405, "c": 6.474, "beta": 93.2}, "sites": [["Fe", "1a", 0, 0, 0], ["Ni", "1b", 0, 0.5, 0], ["Ni", "2m", 0.3309, 0, 0.6676], ["Ni", "2n", 0.3301, 0.5, 0.6698], ["Pd", "2j", 0.5, 0.2503, 0], ["Pd", "4o", 0.1684, 0.2506, 0.3339]], "relaxed_in": "r²SCAN", "starting_structure": "a calculated one from the Alexandria database"}, "ground_state": {"method": "r²SCAN", "program": "our DFT code", "energy_above_hull_meV_per_atom": 62, "magnetic_order": "ferromagnetic"}, "notes_on_the_results": {"notes": ["Within 1.5 eV of the Fermi level the density of states, per eV and atom and averaged over about 0.1 eV, is highest (2.49) at −1.30 eV. Within 1.5 eV of the Fermi level it is lowest (0.31) at the upper end of that range.", "The remaining notes are on the crystal's structure and ground state.", "A non-collinear magnetic order, of which none was calculated, is likely to be lower."]}, "run_times": {"this_property": ["Our DFT code, r²SCAN single point with density of states (12 atoms, 336 k-points, 1,800-point k-mesh for the density of states, spin-polarised): 14 min on 16 vCPUs (AMD EPYC)."]}}